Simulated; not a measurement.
{"formula": "Na3PaU2Te6", "space_group": "C2/m", "property": "relaxed structure and formation energy", "method": {"name": "r²SCAN+rVV10", "program": "dft", "known_error": "On compounds of Pa to Cm in our tests, with or without rVV10, it missed over 50 measured formation enthalpies by 0.07 to 0.08 eV per atom and 147 volumes by 2.2% on average. Its competing phases and elements may have used any of our builds. Put on one zero, their energies agreed within 0.13 meV per atom in nine of ten, but about one magnetic run in fifty ended in another state."}, "notes": ["A learned potential took the relaxation's first steps, and DFT finished it. No distortion of lower symmetry was looked for, except any that an order of spins or orbitals brings, so the crystal may be unstable against one.", "The values with spin–orbit coupling rest on a further run, with no atom moved and the spins started along c. All the others leave it out. With Pa to Cm we haven't tested the coupling's effect on the formation energy against measurement, and it can differ much between functionals and between programs.", "The hull is built from a list of measured and predicted phases of these elements, in the same method. Most of those were relaxed by a learned potential and then loosely by DFT, which in a few left the potential's cell as it was.", "In our tests the cohesive energies of Th to Cm missed by up to 1 eV per atom.", "The states at the Fermi level are averaged over about 0.1 eV.", "A label such as Na1 counts that element's sites, in the structure's order.", "The formation energy is relative to bcc Na, tetragonal Pa, α-U and trigonal Te.", "Our list of phases has no other structure of this formula, so none was compared.", "Few compounds of Pa have been made, so a missing competing phase is likelier than usual.", "A partly filled 5f shell has several states in r²SCAN, and a calculation can end in one that is up to 0.1 eV per atom above the lowest, with another gap and another ranking of the magnetic orders. In our tests, r²SCAN's volumes for metals with moments on uranium, plutonium or americium ran from 6% too small to 15% too large.", "The moments on protactinium and uranium are the spins alone, without the orbital moment, which opposes the spin and is usually as large or larger. The real moments on protactinium and uranium, and their order, may be quite different, and in many such metals they vanish.", "Protactinium and uranium have no stable isotopes, so this crystal is radioactive.", "DFT can miss strong correlation in the 5f bands of protactinium and uranium, so the real states at the Fermi level may be quite different.", "r²SCAN+rVV10 can give a metal moments that are too large, or that the real one lacks, and can choose the wrong order."], "caution": "Some of these results are doubtful; see the notes after them.", "values": {"formation_energy_eV_per_atom": -1.123, "energy_above_hull_meV_per_atom": 8, "cohesive_energy_eV_per_atom": 4.23, "band_gap_eV": 0.0, "states_at_fermi_level_per_eV_per_atom": 0.27, "unenhanced_sommerfeld_coefficient_mJ_per_K2_per_mol_of_atoms": 0.63, "density_g_per_cm3": 6.69, "volume_Å3_per_atom": 31.87, "magnetic_order": "antiferromagnetic", "kind_of_order_is_decided_in_this_method": false, "net_moment_μB_per_formula_unit": 0.0, "formation_energy_with_spin_orbit_eV_per_atom": -1.103, "band_gap_with_spin_orbit_eV": 0.0, "states_at_fermi_level_with_spin_orbit_per_eV_per_atom": 0.34, "dimensions_of_bonding": 3, "is_polar": false, "nearest_neighbours_Å": {"Pa–Te": 3.13, "U–Te": 3.15, "Na–Te": 3.19}, "neighbours": {"Na1": "6 Te (4 at 3.19 and 2 at 3.21 Å) [NaTe₆ octahedron, angles 87 to 93°]", "Na2": "6 Te (2 at 3.19, 2 at 3.20 and 2 at 3.21 Å) [NaTe₆ octahedron, angles 86 to 94°]", "Pa": "6 Te at 3.13 Å [PaTe₆ octahedron]", "U": "6 Te (4 at 3.15 and 2 at 3.16 Å) [UTe₆ octahedron]", "Te1": "1 Pa at 3.13 Å, 2 U at 3.15 Å and 3 Na (2 at 3.20 and 1 at 3.21 Å)", "Te2": "1 Pa at 3.13 Å, 2 U at 3.15 and 3.16 Å and 3 Na (2 at 3.19 and 1 at 3.21 Å)"}, "lowest_mixture_of_other_formulas": [{"formula": "NaUTe2", "space_group": "R-3m", "share_of_atoms": 0.667, "formation_energy_eV_per_atom": -1.156, "structure_is_from": "Alexandria"}, {"formula": "Na2PaTe3", "space_group": "C2/m", "share_of_atoms": 0.25, "formation_energy_eV_per_atom": -1.164, "structure_is_from": "Alexandria"}, {"formula": "Pa7Te12", "space_group": "P-6", "share_of_atoms": 0.062, "formation_energy_eV_per_atom": -1.039, "structure_is_by_analogy": true}, {"formula": "Pa7Te", "space_group": "Fm-3m", "share_of_atoms": 0.022, "formation_energy_eV_per_atom": -0.245, "structure_is_from": "Alexandria"}], "energy_above_that_mixture_meV_per_atom": 8}, "structure": {"cell": {"a": 7.604, "b": 13.269, "c": 8.001, "beta": 108.69}, "sites": [["Na", "2a", 0, 0, 0], ["Na", "4g", 0, 0.3319, 0], ["Pa", "2d", 0, 0.5, 0.5], ["U", "4h", 0, 0.1657, 0.5], ["Te", "4i", 0.2516, 0, 0.745], ["Te", "8j", 0.2461, 0.3347, 0.7438]], "relaxed_in": "r²SCAN+rVV10", "before_relaxation": {"source": "a calculated one from the Alexandria database", "space_group": "C2/m", "cell": {"a": 7.538, "b": 13.058, "c": 8.176, "beta": 107.9}, "sites": [["Na", "2a", 0, 0, 0], ["Na", "4g", 0, 0.3324, 0], ["Pa", "2d", 0, 0.5, 0.5], ["U", "4h", 0, 0.1667, 0.5], ["Te", "4i", 0.2482, 0, 0.739], ["Te", "8j", 0.2454, 0.3343, 0.7389]]}}, "notes_on_the_results": {"notes": ["Through its 6 Te, each Na shares edges with 6 Na, 2 Pa and 4 U, and corners with 2 Pa and 4 U. Through its 6 Te, Pa shares edges with 6 Na and 6 U, and corners with 6 Na. Through its 6 Te, U shares edges with 6 Na, 3 Pa and 3 U, and corners with 6 Na.", "The magnetic order is undecided, since the lowest states are too close to rank with confidence."]}, "run_times": {"relaxation_and_ground_state": ["The learned potential PET-OMat, first guess at the structure, which DFT may not use (12 atoms): 14 s on 4 vCPUs (Intel Xeon).", "r²SCAN+rVV10 single point (12 atoms, 3×3×3 k-mesh, spin-polarised): 2.4 min on 4 vCPUs (Intel Xeon).", "r²SCAN+rVV10 single point, 18 runs (spin-polarised): from 54 s (12 atoms, 100 k-points, light settings) to 8.9 min (48 atoms, 36 k-points, light settings) on 16 vCPUs, summing to 42 min.", "r²SCAN+rVV10 relaxation (12 atoms, 108 k-points, spin-polarised, 8 steps): 12 min on 16 vCPUs (Intel Xeon).", "r²SCAN+rVV10 single point, 3 runs (light settings): from 8 s (12 atoms, 100 k-points) to 98 s (24 atoms, 64 k-points, spin-polarised) on 16 vCPUs (Intel Xeon), summing to 3.0 min.", "r²SCAN+rVV10 single point with band energies (24 atoms, 120 k-points, bands at 119 k-points, spin-polarised): 12 min on 16 vCPUs (Intel Xeon).", "r²SCAN+rVV10 single point with density of states (24 atoms, 30 k-points, 240-point k-mesh for the density of states, spin-polarised): 5.5 min on 16 vCPUs (Intel Xeon).", "r²SCAN+rVV10+SOC single point with density of states (24 atoms, 30 k-points, 240-point k-mesh for the density of states): 57 min on 16 vCPUs (Intel Xeon).", "Together these used 35 vCPU-hours."]}}